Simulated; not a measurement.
{"material": "amorphous B₆₃H₃₀N₇ at 1.746 g/cm³", "family": "covalent amorphous films", "design": {"base": "B", "second": "H", "second_percent": 30, "third": "N", "third_percent": 7, "fourth": null, "fourth_percent": 0, "packing": 79}, "nominal_atomic_percent": {"B": 63.0, "H": 30.0, "N": 7.0}, "method": "Learned potentials (NEPs) cooled 6 melts of about 127 atoms (starting temperature 2100 to 2500 K) at 4.9 to 22 K/ps, at the design's density. Of several coolings of each, the amorphous one of lowest energy was annealed by the learned potential PET-MAD. The amorphous ones were 6 from NEP89. r²SCAN+rVV10 then relaxed each glass's atoms at 0 K. Springs hindered gas molecules from forming while it was hot, and where there is Si they also hinder any O from bonding to C or H. The density is an input. So fast a quench leaves far more dangling bonds than a real film has, and the composition may really crystallise or unmix. VASP then calculated the cells in r²SCAN+rVV10 at one k-point, without spin. A cell counts as relaxed if no force is over 0.15 eV/Å. A learned potential proposes how the ions follow a strain or a field, and directions in which it slides are pinned. That can leave one cell's modulus a fifth too high. The moduli are Voigt's averages, an upper bound. Neighbours are counted within 0.4 Å of the sum of their covalent radii but not across four-membered rings, and their means are over the atoms other than hydrogen. The mean bond length averages each kind of bond's median, and leaves out bonds to hydrogen. The formation energy is from the elements' crystals and molecules, whose runs had their own cutoff and k-meshes, with no correction. The electrons' responses are plain r²SCAN's. The spectrum is of independent electrons on a finer mesh, with the empty bands raised by HSE06's shift. The index is at 633 nm, from ε∞ in a finite field, with that spectrum's dispersion. A defect's absorption can pull a cell's index below √ε∞.", "check_against_measurements": {"summary": "Against measurements on deposited films, at their measured densities, this method's mean error, and its root-mean-square error in a change, were: Young's modulus 15% high and 31% (9 cases, and 4 with no value); index 31% high and 76% (10 cases, and 7 with no value); dielectric constant κ 4% low and 23% (13 cases, and 1 with no value). Over amorphous materials of all sorts, they were 1% high and 2% for 50 bond lengths, and 1% high and 13% for 53 coordination numbers. The index did no better than predicting no change. No formation energy or thermal conductivity was compared.", "properties": {"Young's modulus": {"bar": "missed, with an error in a change of 31%, against a bar of 22% and 143% for predicting no change", "least_change_taken_as_resolved": "37%"}, "dielectric constant κ": {"bar": "missed, with an error in a change of 23%, against a bar of 15% and 40% for predicting no change", "least_change_taken_as_resolved": "27%"}, "mean bond length": {"bar": "missed, with an error in a change of 2.7% among films, against a bar of 2% and 22% for predicting no change", "least_change_taken_as_resolved": "4%"}, "mean coordination number": {"bar": "missed, with an error in a change of 13% (15% among films), against a bar of 10% and 69% for predicting no change", "least_change_taken_as_resolved": "17%"}}, "failed": {"refractive index": "an error in a change of 76%, against a bar of 3.5% and 18% for predicting no change"}}, "density_g_per_cm3": {"mean": 1.746, "standard_error": 0.0, "cells": 6}, "youngs_modulus_gpa": {"mean": 132.058, "standard_error": 5.008, "cells": 5}, "refractive_index": {"mean": 2.515, "standard_error": 0.057, "cells": 3}, "static_dielectric_constant": {"mean": 6.758, "standard_error": 0.094, "cells": 3}, "mean_coordination": {"mean": 5.521, "standard_error": 0.036, "cells": 6}, "mean_bond_length_angstrom": {"mean": 1.746, "standard_error": 0.002, "cells": 6}, "formation_energy_ev_per_atom": {"mean": -0.074, "standard_error": 0.007, "cells": 6}, "pressure_gpa": {"mean": 2.017, "standard_error": 0.448, "cells": 6}, "reuss_lower_bound_on_youngs_modulus_gpa": 116.395, "neighbours": {"B": {"B": {"number": 5.06, "median_distance_angstrom": 1.776}, "H": {"number": 0.426, "median_distance_angstrom": 1.186}, "N": {"number": 0.283, "median_distance_angstrom": 1.477}}, "H": {"B": {"number": 0.895, "median_distance_angstrom": 1.186}, "N": {"number": 0.188, "median_distance_angstrom": 1.013}}, "N": {"B": {"number": 2.519, "median_distance_angstrom": 1.477}, "H": {"number": 0.796, "median_distance_angstrom": 1.013}}}, "notes_on_the_results": {"remarks": ["Cell 3 gave no response to a field. Its ε∞ was very uneven or far too large, as a level in the gap can make it, and is left out.", "Cell 5 gave no elastic constants. They came out unstable, which this method's noise can cause.", "HSE06's highest filled and lowest empty levels at Γ, which may be a defect's, lie 1.95, 1.39, 1.03, 1.68 eV apart in the cells. It puts the six levels on each side of the gap 0.66 eV further apart, on average, than r²SCAN does.", "The cells' own indices are 2.534, 2.605, 2.407.", "These cells' mean spectrum absorbs at the index's wavelength (α is about 30,000 cm⁻¹), so that figure is the real part."]}, "run_times": ["melt and quenches on learned NEPs in LAMMPS, and an anneal on PET-MAD-S 1.6, 6 runs (126 to 130 atoms): 8,192 to 8,507 s each on 4 vCPUs (AMD EPYC).", "r²SCAN+rVV10 relaxation in VASP, 6 runs (126 to 130 atoms): 447 to 1,409 s each on 16 vCPUs (AMD EPYC, Intel Xeon).", "r²SCAN response to a field in VASP, 4 runs (126 to 130 atoms): 470 to 2,023 s each on 16 vCPUs (AMD EPYC, Intel Xeon).", "r²SCAN response to a field in VASP (again, by damped steps, as the Born charges had missed their sum rule) (126 atoms): 1,553 s on 16 vCPUs (Intel Xeon).", "r²SCAN+rVV10 force constants in VASP, 4 runs (126 to 130 atoms): 646 to 1,142 s each on 16 vCPUs (AMD EPYC).", "r²SCAN+rVV10 elastic constants in VASP, 5 runs (126 to 130 atoms): 788 to 1,677 s each on 16 vCPUs (AMD EPYC, Intel Xeon).", "HSE06 levels in VASP, 4 runs (126 to 130 atoms): 81 to 158 s each on 16 vCPUs (AMD EPYC).", "r²SCAN optical spectrum in VASP, 4 runs (126 to 130 atoms): 229 to 613 s each on 16 vCPUs (AMD EPYC, Intel Xeon).", "r²SCAN+rVV10 elastic constants in VASP, with no result: 1,507 s on 16 vCPUs (AMD EPYC)."]}